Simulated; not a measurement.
{"formula": "Cu2HgSnTeS3", "space_group": "Cm", "property": "Mössbauer parameters", "of": {"nucleus": "119Sn"}, "method": {"name": "r²SCAN", "program": "dft", "known_error": "In our tests its isomer shifts missed 27 measured ones by 0.12 mm/s on average, and its splittings were typically a quarter off, and too large for tin(II)."}, "notes": ["The parameters are for atoms at rest. Velocities are for the γ ray of 23.87 keV. The splitting has the sign of eQVzz, for the excited level's tabulated quadrupole moment Q of −132 mb (Stone, IAEA, INDC(NDS)-0833, 2021).", "The isomer shift is against CaSnO₃ or SnO₂, from the density at the nucleus by a straight line that is fitted to the measured shifts of 27 sites. How well it ranks similar crystals hasn't been tested.", "Spin–orbit coupling is left out, which can move the gradients at and beside Hg, Sn and Te. In our tests it moved some heavy elements' by next to nothing, and Bi's in Bi₂Se₃ by over half.", "The remaining notes are on the crystal's structure and ground state.", "r²SCAN puts Cu's and Ag's filled d levels too high, so such a compound's gap is typically 0.6 to 1.1 eV too narrow, and can close."], "structure": {"cell": {"a": 8.133, "b": 8.127, "c": 6.918, "beta": 125.11}, "sites": [["Cu", "4b", 0, 0.2234, 0], ["Hg", "2a", 0.4889, 0, 0.4655], ["Sn", "2a", 0.9668, 0, 0.4674], ["Te", "2a", 0.3774, 0, 0.7744], ["S", "2a", 0.8794, 0, 0.7538], ["S", "4b", 0.3453, 0.2612, 0.1969]], "relaxed_in": "r²SCAN", "starting_structure": "a calculated one from the Open Quantum Materials Database"}, "values": {"sites": {"Sn": {"isomer_shift_mm_per_s": 1.81, "quadrupole_splitting_mm_per_s": 0.26, "Vzz_1e21_V_per_m2": -3.0, "asymmetry": 0.46, "Vzz_axis": "at 75° to its shortest bond (to S)"}}}, "ground_state": {"method": "r²SCAN", "program": "dft", "energy_above_hull_meV_per_atom": 70, "magnetic_order": "none"}, "notes_on_the_results": {"notes": ["By Löwdin's projections, Sn's valence shell holds 1.32 s and 2.02 p electrons, of which the p orbital along the axis of Vzz holds 0.70 electrons, and the two across it 0.66 each on average. These counts move charge from anions to cations, so they compare only between sites with like neighbours, and to about 0.03 electron. In our tests an imbalance of under 0.2 electron followed the gradient poorly. In a few test crystals an s electron was worth about +3.6 mm/s of shift, and a p electron −0.4."]}, "run_times": {"this_property": ["r²SCAN single point with electric field gradients, 2 runs (8 atoms): 42 s (1,089 k-points) and 43 s (2,000 k-points) on 16 vCPUs (AMD EPYC).", "r²SCAN single point (8 atoms, 432 k-points): 15 s on 16 vCPUs (AMD EPYC).", "Together these used 27 vCPU-minutes."]}}